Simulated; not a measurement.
{"formula": "C16H20MnN10O4S2", "space_group": "P-1", "property": "refractive index and optical absorption", "method": {"name": "r²SCAN+rVV10 by independent particles, moved to HSE06's gap, without excitons, local fields, phonons or spin–orbit coupling", "program": "dft", "known_error": "We have no test on magnets, and in our tests on 54 other crystals with direct gaps over 1.2 eV, it missed the refractive index measured below the gap by 3% on average."}, "notes": ["In a magnet one shift for all transitions is crude, and those within an ion's own shell, which colour many such crystals, are missing.", "The onsets share the error of HSE06's gap. In our tests on eight chalcogenides of divalent manganese, HSE06 missed the measured gap by 0.3 eV on average, and was about 1 eV too narrow in the one oxide.", "Coordinates of k are in the reciprocal axes of the conventional cell.", "The remaining notes are on the crystal's structure and ground state.", "Without a U, the gap in r²SCAN+rVV10 of a compound with moments on an open d shell can be several times too narrow.", "r²SCAN+rVV10 can choose the wrong magnetic order, or give one to a crystal that really has none."], "caution": "The crystal's structure or ground state is in some doubt; see the notes after the results.", "structure": {"cell": {"a": 6.493, "b": 9.223, "c": 10.156, "alpha": 66.63, "beta": 79.55, "gamma": 73.78}, "sites": [["Mn", "1a", 0, 0, 0], ["C", "2i", 0.0691, 0.2109, 0.3404], ["C", "2i", 0.111, 0.7107, 0.302], ["C", "2i", 0.2, 0.621, 0.4329], ["C", "2i", 0.2738, 0.2808, 0.9251], ["C", "2i", 0.317, 0.8961, 0.245], ["C", "2i", 0.3501, 0.6743, 0.4717], ["C", "2i", 0.4153, 0.8134, 0.3743], ["C", "2i", 0.4215, 0.1249, 0.5979], ["O", "2i", 0.0744, 0.847, 0.6737], ["O", "2i", 0.2464, 0.848, 0.8946], ["N", "2i", 0.1197, 0.3476, 0.2445], ["N", "2i", 0.1653, 0.8483, 0.2099], ["N", "2i", 0.1809, 0.1333, 0.4603], ["N", "2i", 0.1978, 0.1712, 0.9454], ["N", "2i", 0.3306, 0.1983, 0.479], ["H", "2i", -0.0094, 0.674, 0.2687], ["H", "2i", 0.0435, 0.4045, 0.1533], ["H", "2i", 0.1406, 0.0296, 0.5375], ["H", "2i", 0.1526, 0.5102, 0.5039], ["H", "2i", 0.1894, 0.8184, 0.8278], ["H", "2i", 0.2484, 0.3814, 0.2557], ["H", "2i", 0.3417, 0.7515, 0.955], ["H", "2i", 0.3622, 1.0053, 0.1669], ["H", "2i", 0.3798, 0.016, 0.6813], ["H", "2i", 0.4163, 0.6101, 0.5754], ["S", "2i", 0.377, 0.4328, 0.8989]], "relaxed_in": "r²SCAN+rVV10", "starting_structure": "a measured one from the Crystallography Open Database"}, "values": {"refractive_index_at_long_wavelengths": 1.78, "electronic_permittivity": 3.18, "refractive_index_at_589_nm": 1.83, "refractive_index_at_589_nm_by_polarisation": {"at 52° from c": 1.51, "at 57° from c": 1.83, "at 32° from a": 2.11}, "birefringence_at_long_wavelengths": 0.53, "birefringence_at_589_nm": 0.597, "abbe_number": 22, "onset_of_direct_absorption_at_1_per_μm_eV": 4.43, "onset_above_band_gap_eV": 1.11, "onset_of_direct_absorption_at_10_per_μm_eV": 4.52, "direct_absorption_at_589_nm_per_μm": 0, "efficiency_of_an_ideal_solar_cell_0.5_μm_thick_by_direct_absorption_percent": 0.2}, "ground_state": {"method": "r²SCAN+rVV10", "program": "dft", "energy_above_hull_meV_per_atom": 193, "magnetic_order": "ferromagnetic", "kind_of_order_is_decided_in_this_method": false}, "notes_on_the_results": {"notes": ["Every transition is moved up by 1.64 eV, which makes the least direct gap 3.33 eV, as in HSE06. That is also its band gap, to within 0.02 eV.", "The transition across r²SCAN+rVV10's least direct gap, at the zone-boundary point k = (0, 0, 0.5), is forbidden or nearly so: its Kane energy 2|p|²/m is under 0.01 eV. The first transition at that point whose mean Kane energy is 1 eV or more lies 1.19 eV higher.", "Direct absorption that is under 1 per μm, but can still matter in a thick piece, begins at the least direct gap of 3.33 eV.", "Some polarisation reaches 1 per μm at 4.41 eV, and at 4.66 eV all of them do, a spread of 0.25 eV. The first polarisation lies at 38° from a and the last at 51° from c, 87° apart.", "Up to 10 eV, the mean ε₂, smoothed by 0.1 eV, has peaks of 4.0 at 4.8 eV, 2.5 at 5.6 eV, 2.0 at 6.2 eV and 3.9 at 7.1 eV.", "The remaining notes are on the crystal's structure and ground state.", "Its volume ends 7% smaller than in the measured structure from which it began. The calculation leaves out thermal and zero-point expansion.", "The magnetic order is undecided, since the lowest states are too close to rank with confidence."]}, "run_times": {"this_property": ["HSE06 single point with band energies (53 atoms, 18 k-points, bands at 6 k-points, spin-polarised): 45 s on 32 vCPUs (AMD EPYC).", "r²SCAN+rVV10 single point with independent-particle optics (53 atoms, 72 k-points, 229 bands, k·p interpolation between the k-points, spin-polarised): 2.4 min on 16 vCPUs (AMD EPYC).", "r²SCAN+rVV10 single point with independent-particle optics (53 atoms, 72 k-points, 1 k-point for the optics, 74 empty bands, spin-polarised): 1.7 min on 16 vCPUs (AMD EPYC).", "Together these used 89 vCPU-minutes."]}}